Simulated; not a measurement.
{"formula": "PbFeGe3O7(OH)2·H2O", "space_group": "P2_1/m", "property": "effective masses", "method": {"name": "r²SCAN+U without spin–orbit coupling or phonons, as the bare bands' conductivity masses, averaged over each edge's carriers at 300 K", "program": "The DFT code and BoltzTraP2 26.3.1"}, "notes": ["A carrier's mass is the harmonic mean over directions.", "The distance to the next band is the least at one k-point, among the states within 0.1 eV of the edge.", "Spin–orbit coupling on its heavy atoms can change the masses markedly.", "The moments are held in their order, which a real crystal may have lost at 300 K. Another order, even of nearly the same energy, can halve or double a heavy mass.", "Values are capped at 50 mₑ. A heavier mass is only rough, and the interpolation's noise can make it far too light.", "These masses can depend strongly on the U, and with the same U two codes differed by a quarter in one of our tests. Real carriers in such a crystal may hop as small polarons, which are left out.", "The remaining notes are on the crystal's structure and ground state.", "In our tests on oxides, the gap in r²SCAN with a U missed measured ones by 0.5 eV on average, and was about as often too wide as too narrow.", "With spin–orbit coupling a gap in r²SCAN+U is usually too narrow, so it needn't be nearer the real one than the gap without.", "r²SCAN+U can choose the wrong magnetic order, or give one to a crystal that really has none."], "caution": "Some of these results are doubtful; see the notes after them.", "structure": {"cell": {"a": 5.414, "b": 13.59, "c": 5.91, "beta": 111.95}, "sites": [["Pb", "2e", 0.3234, 0.25, 0.149], ["Fe", "2a", 0, 0, 0], ["Ge", "2d", 0.5, 0, 0.5], ["Ge", "4f", 0.0023, 0.629, 0.4639], ["O", "2e", 0.0735, 0.25, 0.4739], ["O", "2e", 0.6835, 0.25, 0.9559], ["O", "4f", 0.1387, 0.1129, 0.8514], ["O", "4f", 0.1596, 0.0616, 0.3749], ["O", "4f", 0.3468, 0.6111, 0.5999], ["O", "4f", 0.3965, 0.5565, 0.1893], ["H", "4f", 0.3457, 0.6906, 0.1447], ["H", "4f", 0.4552, 0.0601, 0.867]], "relaxed_in": "r²SCAN+U (U = 2.5 eV on Fe)", "starting_structure": "a calculated one from the Materials Project"}, "values": {"electron_mass_mₑ": 0.78, "electron_masses_by_direction_mₑ": {"at 9° from [101]": 0.48, "at 4° from [10−1]": 0.69, "along b": 3.4}, "electron_density_of_states_mass_mₑ": 0.97, "effective_density_of_conduction_states_at_300_K_per_cm3": 2.4e+19, "distance_to_the_next_conduction_band_of_its_spin_eV": 0.0, "hole_mass_mₑ": "over 50", "hole_masses_by_direction_mₑ": {"at 2° from a": "over 50", "along b": "over 50", "at 2° from the normal to the ab plane": "over 50"}, "hole_density_of_states_mass_mₑ": 30, "effective_density_of_valence_states_at_300_K_per_cm3": 4e+21, "distance_to_the_next_valence_band_of_its_spin_eV": 0.0}, "ground_state": {"method": "r²SCAN+U", "program": "dft", "energy_above_hull_meV_per_atom": 0, "magnetic_order": "antiferromagnetic"}, "notes_on_the_results": {"notes": ["Holes: 580 mₑ at 2° from a, 6000 along b and 6100 at 2° from the normal to the ab plane, with a harmonic mean of 1500. Their density-of-states mass, with all bands and valleys, is 29.6 mₑ. Two bands of one spin meet at the edge, to within 5 meV.", "The magnetic cell is twice as large as the crystal's primitive cell. That folds the bands, so the next band can be the same one, brought from another wavevector.", "The remaining notes are on the crystal's structure and ground state.", "The ground state's band edges weren't searched for again with spin–orbit coupling, so its gap with that may be too wide."], "on_the_method": {"known_error": "We have no test on magnets or on bands as narrow as its holes', whose masses depend strongly on the functional and the U, and whose real carriers often hop as small polarons."}}, "run_times": {"this_property": ["r²SCAN+U single point with band energies, 7 runs (76 atoms, 48 k-points, spin-polarised): from 37 s (bands at 1 k-point) to 9.9 min (bands at 320 k-points) on 16 vCPUs (AMD EPYC), summing to 36 min.", "BoltzTraP2, band interpolation and Boltzmann transport (76 atoms, 12 bands, 581 irreducible k-points): 9 s on 4 vCPUs (AMD EPYC).", "Together these used 9.7 vCPU-hours."]}}